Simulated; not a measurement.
{"formula": "MgMnGa4Se8", "space_group": "C2", "property": "lattice thermal conductivity", "of": {"temperature_K": 300}, "method": {"name": "the phonons' Boltzmann equation with three-phonon, four-phonon and isotope scattering but none by spins, and wave-like tunnelling between branches, on forces from r²SCAN+rVV10", "program": "The DFT code, phono3py 4.13 and FourPhonon 1.3, with our own scripts for the force constants", "known_error": "In our test of r²SCAN near 300 K on 44 crystals that are bonded in three dimensions, it lay typically 13% above single crystals' measured values and 50% above polycrystals', and one in ten was off by a factor of 2. None of those was a metal or a magnet, or held hydrogen."}, "notes": ["The crystal is taken as perfectly ordered, and any mixing of its elements on one kind of site, as in a solid solution, would usually lower the conductivity, and greatly if their masses differ widely.", "The conductivity is a mean over directions, for the perfect lattice as it is at 0 K, whether or not that survives to this temperature.", "The force constants were fitted to the forces in 70 randomly displaced supercells, with Born charges found by perturbation theory with PBEsol+U, on the crystal as relaxed in that, with a U of 3.9 eV on Mn.", "The strongest bonds set the cubic forces' share, which says little of a loosely held atom.", "The carriers' medians are weighted by the heat that each mode carries, and that of the free path needn't be the product of the other two. These medians follow whichever modes still carry the heat, so more scattering can raise them.", "Branches are counted from the lowest at each wavevector.", "The phonons' mesh has 490 wavevectors, and a listed mode's share of the heat is that of all its equivalent wavevectors together. The modes nearest Γ also stand for the longer waves that the mesh misses, so their shares, and those of the lowest frequencies, depend on the mesh.", "Tunnelling between branches is in the conductivity, and is left out of the shares of the heat and of the medians.", "An element's sites are numbered in the order in which the structure lists them.", "The heat capacity and the diffusivity too are the vibrations' alone.", "Wavevectors q are in the reciprocal axes of the conventional cell.", "The remaining notes are on the crystal's structure and ground state.", "Without a U, the gap in r²SCAN+rVV10 of a compound with moments on an open d shell can be several times too narrow.", "r²SCAN+rVV10 can choose the wrong magnetic order, or give one to a crystal that really has none."], "structure": {"cell": {"a": 8.037, "b": 10.772, "c": 8.038, "beta": 90}, "sites": [["Mg", "2a", 0, 0, 0], ["Mn", "2b", 0, 0.499, 0.5], ["Ga", "2a", 0, 0.4986, 0], ["Ga", "2b", 0, 1.0004, 0.5], ["Ga", "4c", 0.2504, 0.7496, 0.2517], ["Se", "4c", 0.0088, 0.1361, 0.2621], ["Se", "4c", 0.0072, 0.6333, 0.7592], ["Se", "4c", 0.2387, 0.3631, 0.0074], ["Se", "4c", 0.2401, 0.8657, 0.5088]], "relaxed_in": "r²SCAN+rVV10", "starting_structure": "a guess, made by putting other elements into another crystal's structure, and relaxing or resizing it with learned potentials"}, "values": {"conductivity_W_per_m_K": 5.9, "conductivity_by_axis_W_per_m_K": {"a": 5.2, "b": 7.7, "c": 4.9}, "isotopically_pure_conductivity_W_per_m_K": 6.1, "conductivity_in_100_nm_grains_W_per_m_K": 3.1, "conductivity_by_axis_within_one_100_nm_grain_W_per_m_K": {"a": 2.7, "b": 4.0, "c": 2.6}, "frequency_below_which_heat_is_carried_in_100_nm_grains_cm-1": {"50%": 45, "90%": 92}, "percent_of_heat_by_the_lowest_three_branches_in_100_nm_grains": 64, "lattice_thermal_diffusivity_mm2_per_s": 3.8, "isochoric_heat_capacity_MJ_per_m3_K": 1.56, "heat_carriers": {"median_free_path_nm": 84, "median_speed_km_per_s": 2.1, "median_lifetime_ps": 41, "percent_of_heat_capacity_that_carries_half_the_heat": 1.0}, "frequency_below_which_heat_is_carried_cm-1": {"50%": 36, "90%": 71}, "percent_of_heat_by_frequency_cm-1": {"0 to 20": 17, "20 to 30": 21, "30 to 40": 19, "40 to 50": 17, "50 to 60": 11, "60 to 70": 4, "70 to 80": 2, "80 to 90": 2, "90 to 100": 2, "over 100": 4}, "percent_of_heat_by_branch": {"1": 29, "2": 27, "3": 22, "4": 7, "5": 3, "6": 2, "7 to 42": 11}, "modes_that_carry_the_most_heat": [{"branch": 3, "at": "q = (0, 1/5, 0)", "equivalent_wavevectors": 2, "frequency_cm-1": 22, "speed_km_per_s": 3.5, "lifetime_ps": 120, "percent_of_heat": 2.3}, {"branch": 3, "at": "q = (1/7, 0, 0)", "equivalent_wavevectors": 2, "frequency_cm-1": 22, "speed_km_per_s": 3.5, "lifetime_ps": 120, "percent_of_heat": 2.2}, {"branch": 3, "at": "q = (0, 0, 1/7)", "equivalent_wavevectors": 2, "frequency_cm-1": 21, "speed_km_per_s": 3.5, "lifetime_ps": 110, "percent_of_heat": 2.0}, {"branch": 3, "at": "q = (1/7, 1/5, 0)", "equivalent_wavevectors": 4, "frequency_cm-1": 36, "speed_km_per_s": 3.9, "lifetime_ps": 43, "percent_of_heat": 1.7}, {"branch": 3, "at": "q = (0, 1/5, 1/7)", "equivalent_wavevectors": 4, "frequency_cm-1": 35, "speed_km_per_s": 3.9, "lifetime_ps": 42, "percent_of_heat": 1.6}, {"branch": 2, "at": "q = (0, 1/5, 0)", "equivalent_wavevectors": 2, "frequency_cm-1": 16, "speed_km_per_s": 2.5, "lifetime_ps": 150, "percent_of_heat": 1.5}, {"branch": 2, "at": "q = (1/7, 1/5, 0)", "equivalent_wavevectors": 4, "frequency_cm-1": 19, "speed_km_per_s": 2.2, "lifetime_ps": 110, "percent_of_heat": 1.5}, {"branch": 2, "at": "q = (0, 1/5, 1/7)", "equivalent_wavevectors": 4, "frequency_cm-1": 19, "speed_km_per_s": 2.2, "lifetime_ps": 110, "percent_of_heat": 1.5}], "heat_capacity_weighted_anharmonic_linewidth_percent_of_frequency": 0.82, "cubic_forces_at_classical_thermal_displacements_percent_of_harmonic": 18, "four_phonon_percent_of_heat_carrying_phonons_scattering": 9, "tunnelling_percent_of_conductivity": 2}, "ground_state": {"method": "r²SCAN+rVV10", "program": "dft", "energy_above_hull_meV_per_atom": 0, "magnetic_order": "antiferromagnetic"}, "notes_on_the_results": {"notes": ["The forces are those of the antiferromagnetic state that was calculated, at 0 K. Its spins then have less symmetry than the crystal, so the fit averages the force constants over their domains, and misses the harmonic forces by 0.7%. Heat that the spins carry is left out, and so is their scattering of phonons. That scattering would lower the lattice's part, above all where the spins are disordered. In our test at 300 K, MnF₂, MnO and MnTe, and NiO and Fe₂O₃ with a U, came out at 0.7 to 1.4 times their measured conductivities, but Cr₂O₃ at 3.4 times.", "The conductivity would be 10% higher without four-phonon scattering, and unchanged in the relaxation-time approximation.", "Our own correction for the longest sound waves, which phono3py's mesh samples poorly, gives 13% of the conductivity.", "The grains' walls are taken to scatter every phonon. The conductivity in grains includes 0.10 W/(m K) of tunnelling, which was calculated again with the walls' scattering added to the modes' widths. The values by axis within one grain include tunnelling.", "By the fitted force constants, the lowest optical mode at Γ is 45 cm⁻¹, with 58% of its kinetic energy on Se (22% on Se1 and 20% on Se2) and 32% on Ga (20% on Ga3); and the lowest mode of the waves that double the cell, at q = (0, 0, 1/2), is 34 cm⁻¹, moving the atoms mostly along a, with 60% of its kinetic energy on Se (27% on Se4 and 17% on Se1) and 30% on Ga (16% on Ga3 and 13% on Ga2). Under 40 cm⁻¹ the fit can be off by tens of cm⁻¹, and can hide a weak instability. A mode can be low because its atoms are heavy, so these shares needn't show which atom is held most loosely.", "A separate calculation of its harmonic spectrum, by frozen waves, found no imaginary mode at its own wavevectors."]}, "run_times": {"this_property": ["Drawing of randomly displaced supercells: 3 s on 4 vCPUs (Intel Xeon).", "r²SCAN+rVV10 single point, 74 runs (spin-polarised): from 35 s (84 atoms, 4 k-points) to 5.2 min (140 atoms, 3 k-points) on 16 vCPUs, summing to 2.0 h.", "PBEsol+U single point, 2 runs (28 atoms, spin-polarised): 20 s (16 k-points) and 49 s (60 k-points) on 16 vCPUs (AMD EPYC).", "PBEsol+U relaxation (28 atoms, 16 k-points, spin-polarised, 5 steps): 33 s on 16 vCPUs (AMD EPYC).", "PBEsol+U single point with band energies, 5 runs (28 atoms, 60 k-points, spin-polarised): from 56 s (bands at 8 k-points) to 2.6 min (bands at 85 k-points) on 16 vCPUs (AMD EPYC), summing to 7.2 min.", "PBEsol+U DFPT permittivity and Born charges with their ground state (28 atoms, 24 k-points, further k-points of its own for the field's response, spin-polarised): 9.0 min on 16 vCPUs (AMD EPYC).", "phono3py and FourPhonon, phonon Boltzmann transport with three-phonon scattering and randomly sampled four-phonon processes, after a fit of force constants to given forces (14 atoms, 490 three-phonon q-points): 8.3 min on 16 vCPUs (AMD EPYC).", "Together these used 40 vCPU-hours."]}}